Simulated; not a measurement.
{"formula": "V12Al3C8", "space_group": "P6_3/mcm", "property": "dilute substitutional solute", "of": {"solute": "O", "on_the_site_of": "C"}, "method": {"name": "r²SCAN supercell, relaxed in a fixed cell and corrected for its strain", "program": "dft", "known_error": "In pure non-magnetic metals, plain r²SCAN missed 22 measured heats of solution by 0.13 eV on average and up to 0.5, 32 changes of volume by 0.6 Å³ and up to 3.8, with transition metals' the worst, and 18 bindings with a vacancy by 0.07 eV and up to 0.2, and all three heats at saturation were 0.3 to 0.7 eV too high; no compound was checked."}, "notes": ["One atom of O took the place of one of C in a supercell of 138 atoms that repeats every 8.7 Å, and the atoms were relaxed in the fixed cell. Each of two unlike sites was calculated.", "An element's sites are numbered in the order in which the structure lists them."], "structure": {"cell": {"a": 5.035, "c": 22.597}, "sites": [["V", "4e", 0, 0, 0.1527], ["V", "8h", "1/3", "2/3", 0.1561], ["V", "12k", 0.3551, 0, 0.0545], ["Al", "6g", 0.3289, 0, 0.25], ["C", "4d", "1/3", "2/3", 0], ["C", "12k", 0.3332, 0, 0.6065]], "relaxed_in": "r²SCAN", "starting_structure": "a calculated one from the Materials Project"}, "values": {"replaces": "C", "site": ["C", "4d", "1/3", "2/3", 0], "heat_of_solution_from_its_element_eV": -3.54, "chemical_potential_of_the_replaced_atom_for_that_heat_from_its_element_eV": -1.24, "heat_of_solution_at_saturation_eV": 1.52, "change_of_volume_Å3_per_solute_atom": -0.1}, "ground_state": {"method": "r²SCAN", "program": "dft", "energy_above_hull_meV_per_atom": 0, "magnetic_order": "none"}, "notes_on_the_results": {"notes": ["Its heat of solution on C1 is −3.54 eV, counted from O₂ molecules, so dissolving it gives off heat. That is for the growth of the host that favours the solute most, with a chemical potential, counted from the element at 0 K, of −1.24 eV for C, in equilibrium with solid V₂AlC from the Materials Project and solid V₂C from the Materials Project. The heat would be −3.16 eV on C2. At saturation the heat on C1 is 1.52 eV, with chemical potentials, counted from the elements at 0 K, of −5.07 eV for O and −1.24 eV for C, in equilibrium with solid V₂AlC from the Materials Project, solid Al₂O₃ from the Materials Project and solid V₂C from the Materials Project. The higher the heat at saturation, the less dissolves there. The other elements' sites weren't calculated, and may be cheaper.", "With the O on C1, relaxing moves the nearest atoms: 6 V by 0.04 Å outwards. The O stays on the site, and as nearest neighbours has 6 V at 2.09 Å. By the cell's stress and the host's bulk modulus, each atom of O would hardly change the crystal's volume, by −0.1 Å³. This state has no moments, and no run started with one on the solute.", "On C2 the O would change the volume by −0.3 Å³, and has 6 V at 1.99 to 2.15 Å.", "No site between the atoms was calculated. Each cell was relaxed again after the O had been pushed 0.3 Å off its place, so that no symmetry could hold it. That gained no more than 0.02 eV. A lower form may still have been missed. Zero-point motion and the entropy of vibrations are left out."]}, "run_times": {"this_property": ["Choice of a supercell, 2 runs: 1 to 2 s each on 16 vCPUs (AMD EPYC).", "r²SCAN single point (46 atoms, 441 k-points): 70 s on 4 vCPUs (AMD EPYC 9R45).", "r²SCAN single point, 6 runs: from 18 s (46 atoms, 441 k-points) to 8.1 min (138 atoms, 18 k-points, spin-polarised) on 16 vCPUs, summing to 21 min.", "r²SCAN relaxation in a fixed cell, 6 runs (138 atoms, 18 k-points): from 65 s (5 steps) to 6.7 min (4 steps) on 16 vCPUs, summing to 17 min.", "Together these used 10 vCPU-hours.", "Its runs, timed or not, include those on the perfect crystal, but not any shared ones behind its elements' energies and its competing phases."]}}